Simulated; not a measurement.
{"formula": "CsAmI6", "space_group": "R-3m", "property": "relaxed structure and formation energy", "method": {"name": "r²SCAN+rVV10", "program": "dft", "known_error": "On compounds of Pa to Cm in our tests, with or without rVV10, it missed over 50 measured formation enthalpies by 0.07 to 0.08 eV per atom and 147 volumes by 2.2% on average."}, "notes": ["DFT took every step of the relaxation. No distortion of lower symmetry was looked for, except any that an order of spins or orbitals brings, so the crystal may be unstable against one.", "The values with spin–orbit coupling rest on a further run, with no atom moved and the spins started along c. All the others leave it out. With Pa to Cm we haven't tested the coupling's effect on the formation energy against measurement, and it can differ much between functionals and between programs.", "The hull is built from a list of measured and predicted phases of these elements, in the same method. Most of those were relaxed by a learned potential and then loosely by DFT, which in a few left the potential's cell as it was.", "In our tests the cohesive energies of Th to Cm missed by up to 1 eV per atom.", "The density takes Am's mass number as 243.", "The states at the Fermi level are averaged over about 0.1 eV.", "Nearly all the compounds of Am from which the hull is built are copies of like elements' compounds, so a missing competing phase is likelier than usual.", "A partly filled 5f shell has several states in r²SCAN, and a calculation can end in one that is up to 0.1 eV per atom above the lowest, with another gap and another ranking of the magnetic orders. In our tests against measurement, r²SCAN bound trivalent americium too weakly, by about 0.8 eV for each Am atom, and tetravalent by 0.4. So it can make americium divalent where it really isn't.", "The moments on americium are the spins alone, without the orbital moment, which opposes the spin and is usually as large or larger. The real moments on americium, and their order, may be quite different, or they may vanish.", "Americium has no stable isotope, so this crystal is radioactive.", "r²SCAN+rVV10 can give a metal moments that are too large, or that the real one lacks, and can choose the wrong order."], "caution": "Some of these results are doubtful; see the notes after them.", "structure": {"cell": {"a": 11.099, "c": 10.223}, "sites": [["Cs", "3a", 0, 0, 0], ["Am", "3b", 0, 0, 0.5], ["I", "18h", 0.1286, 0.8714, 0.6637]], "relaxed_in": "r²SCAN+rVV10", "before_relaxation": {"source": "a guess, made by putting other elements into a known structure and scaling its cell", "space_group": "R-3m", "cell": {"a": 11.261, "c": 10.129}, "sites": [["Cs", "3a", 0, 0, 0], ["Am", "3b", 0, 0, 0.5], ["I", "18h", 0.116, 0.884, 0.6608]]}}, "values": {"formation_energy_eV_per_atom": -0.996, "energy_above_hull_meV_per_atom": 160, "cohesive_energy_eV_per_atom": 2.51, "band_gap_eV": 0.0, "states_at_fermi_level_per_eV_per_atom": 0.58, "unenhanced_sommerfeld_coefficient_mJ_per_K2_per_mol_of_atoms": 1.38, "density_g_per_cm3": 5.19, "volume_Å3_per_atom": 45.45, "magnetic_order": "antiferromagnetic", "kind_of_order_is_decided_in_this_method": true, "net_moment_μB_per_formula_unit": 0.0, "formation_energy_with_spin_orbit_eV_per_atom": -1.033, "band_gap_with_spin_orbit_eV": 0.0, "states_at_fermi_level_with_spin_orbit_per_eV_per_atom": 0.67, "dimensions_of_bonding": 3, "is_polar": false, "nearest_neighbours_Å": {"Am–I": 2.99, "Cs–I": 3.94}, "neighbours": {"Cs": "12 I (6 at 3.94 and 6 at 4.23 Å)", "Am": "6 I at 2.99 Å [AmI₆ octahedron]", "I": "1 Am at 2.99 Å and 2 Cs at 3.94 and 4.23 Å"}, "lowest_mixture_of_other_formulas": [{"formula": "AmI3", "space_group": "Cmcm", "share_of_atoms": 0.5, "formation_energy_eV_per_atom": -1.357, "structure_is_by_analogy": true}, {"formula": "CsI3", "space_group": "Pnma", "share_of_atoms": 0.5, "formation_energy_eV_per_atom": -0.954, "structure_is_from": "the Materials Project"}], "energy_above_that_mixture_meV_per_atom": 160}, "notes_on_the_results": {"notes": ["The formation energy is relative to bcc Cs, double hcp Am (antiferromagnetic in r²SCAN+rVV10, unlike the real metal) and solid I₂.", "Another structure of this formula, one built by analogy with a form of LiUI₆, in space group C2, lies 4 meV per atom above the crystal, which counts as a tie, and its volume is about 5% larger.", "In its magnetic order, a distortion strains the crystal by up to 0.5% and shifts atoms by up to 0.10 Å, which is averaged out in the structure that is given.", "r²SCAN puts the filled 5f levels of americium too high and the empty ones too low, which can close a gap. Such salts are usually insulators, so the real crystal may well have a gap."]}, "run_times": {"relaxation_and_ground_state": ["r²SCAN+rVV10 single point, 7 runs (8 atoms, spin-polarised): from 44 s to 88 s (both of those: 54 k-points, light settings) on 4 vCPUs (Intel Xeon), summing to 8.3 min.", "r²SCAN+rVV10 single point, 5 runs (spin-polarised, light settings): from 34 s (16 atoms, 50 k-points) to 4.0 min (32 atoms, 32 k-points) on 16 vCPUs (Intel Xeon), summing to 7.9 min.", "r²SCAN+rVV10 relaxation, 5 runs (spin-polarised): from 1.7 min (8 atoms, 275 k-points, 4 steps) to 7.0 min (16 atoms, 60 k-points, 9 steps) on 16 vCPUs (Intel Xeon), summing to 21 min.", "r²SCAN+rVV10 single point with band energies (16 atoms, 216 k-points, bands at 103 k-points, spin-polarised): 8.2 min on 16 vCPUs (Intel Xeon).", "r²SCAN+rVV10 single point with density of states (16 atoms, 30 k-points, 240-point k-mesh for the density of states, spin-polarised): 1.9 min on 16 vCPUs (Intel Xeon).", "r²SCAN+rVV10+SOC single point with density of states (16 atoms, 30 k-points, 240-point k-mesh for the density of states): 30 min on 16 vCPUs (Intel Xeon).", "Together these used 19 vCPU-hours."]}}